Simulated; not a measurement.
{"formula": "BaSnO3", "space_group": "Pm-3m", "property": "relaxed structure and ground state", "method": {"name": "SCAN", "program": "VASP 6.6.1", "in_general": "The crystal is relaxed with density functional theory in VASP, a plane-wave PAW code, using SCAN, a meta-GGA functional, with spin. DFT starts from a learned potential's guess (PET-MAD or PET-OMat) where that lies near the starting structure, and from the starting structure too where the guess goes far. A few collinear magnetic orders are tried wherever a moment survives, and the relaxation keeps the starting symmetry unless such an order lowers it. All this is at 0 K, for perfectly ordered crystals, without zero-point energy, spin–orbit coupling, a Hubbard U or long-range dispersion forces. VASP gives the energies, forces and stresses, and our own optimiser moves the atoms and the cell, with the stress corrected for the finite cutoff."}, "structure": {"cell": {"a": 4.128}, "sites": [["Ba", "1a", 0, 0, 0], ["Sn", "1b", 0.5, 0.5, 0.5], ["O", "3c", 0, 0.5, 0.5]], "relaxed_in": "SCAN", "starting_structure": "a measured one from the Crystallography Open Database", "before_relaxation": {"space_group": "Pm-3m", "cell": {"a": 4.108}, "sites": [["Ba", "1a", 0, 0, 0], ["Sn", "1b", 0.5, 0.5, 0.5], ["O", "3c", 0, 0.5, 0.5]]}}, "values": {"volume_Å3_per_atom": 14.07, "density_g_per_cm3": 7.18, "formation_energy_eV_per_atom": -2.448, "band_gap_eV": 1.48, "least_direct_gap_eV": 1.96, "magnetic_order": "none"}, "measured": ["Measured at an unlisted temperature: a = 4.108 Å (Megaw, Proceedings of the Physical Society, London 58, 133, 1946; COD 1538370). Cells that old were often given in kX units, and so may be 0.2% too short. The relaxed volume is 1.5% larger."], "notes_on_the_results": {"notes": ["Relaxed BaSnO₃: space group Pm-3m, 5 atoms in the primitive cell, 14.07 Å³ per atom, 7.18 g/cm³", "Neighbours: Ba has 12 O at 2.92 Å [BaO₁₂ cuboctahedron]. Sn has 6 O at 2.06 Å [SnO₆ octahedron]. O has 2 Sn at 2.06 Å (180° apart) and 4 Ba at 2.92 Å. The shortest Ba–Sn distance is 3.57 Å.", "Formation energy: −2.448 eV per atom, from bcc Ba (space group Im-3m), grey Sn (space group Fd-3m) and O₂ molecules.", "Magnetism: no moments survive from a start with parallel spins.", "Band gap (SCAN): 1.48 eV, indirect, from R to Γ. The least direct gap is 1.96 eV, at Γ."]}, "run_times": {"this_calculation": ["VASP, SCAN single point, 2 runs (5 atoms): 68 s (7×7×7 k-mesh) and 76 s (5×5×5 k-mesh, spin-polarised, light settings) on 4 vCPUs (AMD EPYC).", "The learned potential PET-OMat, finite-difference Hessian to precondition DFT's relaxation (5 atoms): 8 s on 4 vCPUs (AMD EPYC).", "VASP, SCAN relaxation (5 atoms, 5×5×5 k-mesh, 3 steps): 1.9 min on 4 vCPUs (AMD EPYC).", "VASP, SCAN single point with band energies (5 atoms, 128 k-points, bands at 53 k-points): 2.5 min on 4 vCPUs (AMD EPYC).", "Together these used 28 vCPU-minutes."]}}